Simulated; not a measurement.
{"formula": "Mg0.244Zn0.756Te", "space_group": "F-43m", "property": "random alloy", "of": {"alloy": "Mg1-xZnxTe", "x": 0.756}, "method": {"name": "r²SCAN+rVV10 on a special quasirandom cell of 90 atoms, at 0 K and without the entropy of mixing; the gap is HSE06's without spin–orbit coupling, self-consistent on one k-point, plus what a dense mesh adds in the end members, and with degenerate band edges averaged", "program": "The DFT code, and icet 4.0 for the arrangement", "known_error": "In our tests on 14 alloys of tetrahedral semiconductors, the gap (with spin–orbit coupling, where that was calculated) was on average 0.2 eV narrower than the measured one (mostly at low temperature); outside the nitrides the bowing was on average 0.1 eV off, and usually too small; and six alloys' interaction parameters lay on average 0.03 eV from those fitted to phase diagrams, usually above."}, "notes": ["The gap with spin–orbit coupling is HSE06's, less the 0.27 eV that the coupling takes from the end members' gaps in r²SCAN+rVV10, in proportion.", "The distances are means over each shared site's 4 nearest atoms.", "The formation energy is relative to hcp Zn, hcp Mg and trigonal Te."], "structure": {"cell": {"a": 6.169}, "sites": [[{"Mg": 0.244, "Zn": 0.756}, "4a", 0, 0, 0], ["Te", "4c", 0.25, 0.25, 0.25]], "relaxed_in": "r²SCAN+rVV10", "starting_structure": "one between the relaxed MgTe and ZnTe, both begun in the structure of MgTe, which is a calculated one from the Open Quantum Materials Database"}, "values": {"band_gap_eV": 2.48, "band_gap_with_spin_orbit_eV": 2.21, "gap_type": "direct", "valence_top_at": "Γ", "conduction_bottom_at": "Γ", "bowing_at_this_x_eV": 0.49, "end_members_gaps_in_this_structure_eV": {"MgTe": 3.33, "ZnTe": 2.32}, "mixing_energy_meV_per_atom": 12.7, "interaction_parameter_eV_per_shared_site": 0.137, "formation_energy_eV_per_atom": -0.642, "density_g_per_cm3": 5.18, "volume_Å3_per_atom": 29.35, "volume_above_vegards_law_percent": 0.0, "mean_nearest_neighbour_distances_Å": {"Mg–Te": 2.76, "Zn–Te": 2.64}}, "ground_state": {"method": "r²SCAN+rVV10", "program": "dft", "energy_above_hull_meV_per_atom": 13}, "notes_on_the_results": {"notes": ["The structure is the supercell's average, in MgTe's symmetry, and the atoms lie up to 0.17 Å from its sites. A learned potential took the relaxation's first steps, and DFT finished it."]}, "run_times": {"this_property": ["r²SCAN+rVV10 single point, 3 runs (2 atoms): from 2 s (5×5×5 k-mesh) to 6 s (8×8×8 k-mesh) on 4 vCPUs, summing to 12 s.", "r²SCAN+rVV10 relaxation (2 atoms, 5×5×5 k-mesh, 4 steps): 3 s on 4 vCPUs (Intel Xeon 6975P-C).", "r²SCAN+rVV10 single point with band energies, 2 runs (2 atoms, 5×5×5 k-mesh): 2 s (bands at 47 k-points) and 2 s (bands at 11 k-points) on 4 vCPUs (AMD EPYC).", "r²SCAN+rVV10+SOC single point with band energies, 2 runs (2 atoms, 5×5×5 k-mesh): 3 s (bands at 8 k-points) and 3 s (with a search for the band edges over many further k-points) on 4 vCPUs (AMD EPYC).", "The learned potential PET-MAD, first guess at the structure, which DFT may not use (2 atoms): 7 s on 4 vCPUs (AMD EPYC).", "r²SCAN+rVV10 single point, 4 runs (2 atoms): from 4 s to 10 s (both of those: 360 k-points) on 4 vCPUs (AMD EPYC), summing to 24 s.", "r²SCAN+rVV10 relaxation (2 atoms, 6×6×6 k-mesh, 4 steps): 7 s on 4 vCPUs (AMD EPYC).", "r²SCAN+rVV10 relaxation (90 atoms, 2×2×2 k-mesh, 4 steps): 2.1 min on 16 vCPUs (AMD EPYC).", "r²SCAN+rVV10 single point with band energies, 4 runs (2 atoms): from 3 s to 6 s (both of those: 45 k-points, bands at 5 k-points) on 4 vCPUs (AMD EPYC), summing to 19 s.", "r²SCAN+rVV10 single point with band energies (90 atoms, 1 k-point, bands at 5 k-points): 55 s on 16 vCPUs (AMD EPYC).", "The learned potential PET-MAD, relaxations of the shaken end members, with the choice of their supercell (90 atoms): 50 s on 4 vCPUs (AMD EPYC).", "HSE06 single point with band energies, 4 runs (2 atoms, bands at 5 k-points): from 4 s (4×4×4 k-mesh) to 9 s (6×6×6 k-mesh) on 16 vCPUs, summing to 29 s.", "icet and the learned potential PET-MAD, search for a special quasirandom structure, and its relaxation to start DFT from (90 atoms): 47 s on 4 vCPUs (AMD EPYC).", "r²SCAN+rVV10+SOC single point with band energies, 2 runs (2 atoms, 45 k-points, bands at 5 k-points): 7 to 8 s each on 4 vCPUs (AMD EPYC).", "HSE06 single point with unfolded bands (90 atoms, 1 k-point, bands at 2 k-points): 45 min on 32 vCPUs (AMD EPYC).", "Together these used 25 vCPU-hours.", "Of these, the runs added for a random alloy's supercell (methods run: r²SCAN+rVV10, a learned potential, HSE06, r²SCAN+rVV10+SOC) used 25 vCPU-hours.", "A calculation may also rest on runs that weren't added for it.", "Its runs, timed or not, include those on its pure end members."]}}